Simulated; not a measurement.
{"formula": "Ag3TiF7", "space_group": "R3m", "property": "band gap under pressure", "method": {"name": "r²SCAN, from cells of slightly less and more volume with the shape and atoms relaxed, at 0 K", "program": "dft", "known_error": "In our tests of r²SCAN on nine mostly stiff crystals without moments, the gap's dE/d ln V was on average 1.0 eV from the measured one and its dE/dP 7 meV per GPa, though a soft crystal's error per GPa can be many times that."}, "notes": ["The remaining notes are on the crystal's structure and ground state.", "r²SCAN puts Cu's and Ag's filled d levels too high, so such a compound's gap is typically 1 to 2 eV too narrow, and can close."], "caution": "Some of these results are doubtful; see the notes after them.", "structure": {"cell": {"a": 7.198, "c": 9.718}, "sites": [["Ag", "9b", 0.1387, 0.8613, 0], ["Ti", "3a", 0, 0, 0.6222], ["F", "3a", 0, 0, 0.4251], ["F", "9b", 0.1188, 0.8812, 0.7574], ["F", "9b", 0.1834, 0.8166, 0.2424]], "relaxed_in": "r²SCAN", "starting_structure": "a calculated one from the Alexandria database"}, "values": {"gap_slope_with_pressure_meV_per_GPa": -13.3, "gap_slope_with_log_volume_eV": 0.93, "least_direct_gap_slope_with_log_volume_eV": 0.82, "hydrostatic_bulk_modulus_GPa": 69.7}, "ground_state": {"method": "r²SCAN", "program": "dft", "energy_above_hull_meV_per_atom": 31, "band_gap_eV": 1.96, "magnetic_order": "none"}, "notes_on_the_results": {"notes": ["With 2% less and more volume (steps of 0.02 in ln V), and the shape and atoms relaxed, the pressure changes by +1.49 and −1.29 GPa, which is a bulk modulus of 69.7 GPa. Each 1% of volume changes a by 0.40% and c by 0.20%.", "The r²SCAN gap changes by −16 meV when squeezed and by +21 meV when stretched, so dE/d ln V is 0.93 eV and dE/dP is −13.3 meV per GPa.", "The least direct gap changes by −14 meV when squeezed and by +18 meV when stretched, so its dE/d ln V is 0.82 eV and its dE/dP is −11.7 meV per GPa.", "A slope of under 1 eV in the volume is within the method's error, so even its sign is unsure."]}, "run_times": {"this_property": ["r²SCAN relaxation in a fixed cell, 5 runs (11 atoms, 7×7×7 k-mesh): from 14 s to 17 s (both of those: 5 steps) on 16 vCPUs (AMD EPYC), summing to 75 s.", "r²SCAN single point with band energies, 3 runs (11 atoms, 80 k-points): from 10 s (bands at 24 k-points) to 12 s (bands at 30 k-points) on 4 vCPUs (AMD EPYC), summing to 33 s.", "Together these used 22 vCPU-minutes."]}}